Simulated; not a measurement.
{"material": "amorphous Fe₅₂Ni₂₄B₁₂Co₁₂", "nominal_atomic_percent": {"B": 12.0, "Co": 12.0, "Fe": 52.0, "Ni": 24.0}, "how_its_cells_were_made": "The learned potential PET-OMat-S 1.0 cooled 4 melts of about 100 atoms (starting temperature 2700 to 3100 K) at 75 to 85 K/ps, with its pressure corrected to DFT's, to 45% of their starting temperature, and then to 300 K in a few ps. VASP, in r²SCAN at one k-point, with collinear spin from a ferromagnetic start, then relaxed each glass's atoms and volume at 0 K. So fast a quench leaves more disorder than a real glass has, and the composition may really crystallise or unmix.", "cell": "Number 2 of 4. One cell's values scatter about the glass's.", "atoms_in_the_cell": {"B": 12, "Co": 12, "Fe": 52, "Ni": 24}, "structure": {"method": "A learned potential's quench, relaxed in r²SCAN by VASP.", "cubic_cell_side_angstrom": 10.279, "positions_angstrom": {"B": [[3.98, 9.71, 4.02], [4.67, 7.78, 6.77], [6.42, 0.28, 9.59], [2.02, 4.27, 9.6], [1.79, 8.41, 9.43], [6.73, 5.86, 4.37], [7.25, 3.11, 9.9], [8.61, 5.84, 10.01], [9.24, 6.32, 1.29], [2.22, 2.82, 2.0], [0.41, 0.85, 10.0], [5.35, 9.71, 2.81]], "Co": [[5.07, 4.81, 4.87], [9.52, 2.49, 0.33], [2.02, 5.12, 7.58], [4.5, 1.52, 7.09], [1.04, 7.02, 6.38], [5.22, 7.91, 1.76], [7.69, 9.37, 8.63], [3.86, 1.38, 4.64], [3.71, 8.32, 10.1], [1.73, 2.34, 0.04], [0.12, 9.36, 8.98], [4.0, 4.24, 9.57]], "Fe": [[8.67, 7.9, 10.07], [1.85, 10.22, 4.27], [8.98, 8.14, 2.32], [7.82, 6.59, 8.1], [4.5, 6.41, 8.36], [0.67, 1.31, 2.03], [4.6, 6.01, 0.62], [6.76, 0.84, 7.05], [0.14, 6.56, 8.63], [1.04, 5.22, 4.89], [8.29, 1.52, 8.9], [3.21, 3.58, 5.66], [8.63, 5.67, 3.3], [2.73, 7.95, 7.7], [2.24, 1.25, 6.31], [2.78, 2.75, 8.16], [5.71, 2.61, 5.32], [0.41, 3.57, 8.56], [8.25, 4.27, 1.2], [7.1, 6.53, 1.17], [3.7, 9.47, 6.07], [0.29, 4.97, 0.29], [6.42, 5.08, 9.45], [0.69, 6.22, 2.64], [3.12, 1.0, 2.42], [6.02, 7.86, 9.58], [8.91, 2.68, 6.83], [1.03, 8.92, 2.48], [6.05, 6.17, 6.5], [4.75, 7.61, 4.45], [5.87, 10.23, 4.88], [3.42, 6.21, 6.02], [9.5, 3.53, 4.43], [6.91, 7.87, 3.53], [2.27, 7.78, 4.37], [6.71, 3.35, 7.6], [4.96, 9.62, 8.21], [5.83, 3.74, 1.15], [1.06, 9.41, 6.49], [5.39, 2.08, 9.23], [6.64, 8.51, 6.68], [1.74, 2.59, 4.02], [2.41, 6.32, 9.71], [2.63, 0.1, 8.56], [0.62, 7.61, 0.62], [6.98, 9.24, 1.01], [4.09, 3.43, 3.14], [9.03, 0.12, 6.94], [6.94, 3.74, 3.34], [8.28, 6.77, 5.46], [10.26, 1.26, 5.22], [8.61, 4.24, 8.85]], "Ni": [[3.02, 5.5, 3.64], [10.14, 7.94, 4.46], [0.53, 1.32, 7.99], [9.65, 5.13, 6.74], [7.11, 1.51, 0.83], [2.56, 4.59, 1.3], [0.35, 3.74, 2.34], [7.57, 4.38, 5.55], [4.83, 0.08, 0.62], [3.38, 9.05, 2.32], [5.47, 5.73, 2.79], [8.7, 2.12, 2.61], [1.89, 9.96, 0.52], [3.97, 2.41, 0.85], [7.39, 0.0, 2.97], [8.21, 9.34, 5.06], [0.92, 3.23, 6.29], [5.66, 1.64, 2.83], [9.65, 10.25, 3.4], [2.74, 6.97, 1.8], [9.26, 10.21, 0.84], [7.81, 1.62, 4.82], [9.31, 8.11, 7.02], [4.66, 4.22, 7.33]]}}, "density": {"method": "The volume that VASP's r²SCAN gave after the learned potential's quench.", "known_error": "Against 31 measured amorphous metals it was 3% high on average, and its root-mean-square error in a change was 9%.", "g_per_cm3": 7.87}}